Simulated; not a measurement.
{"formula": "SrAu2SnSe4", "space_group": "I222", "property": "point defect", "of": {"defect": "Al on Sn's site"}, "method": {"name": "HSE06 supercell at one k-point, with the atoms held where r²SCAN+rVV10 left them after a search in PBEsol, and corrected for its size", "program": "VASP 6.6.1, with our DFT code for the band gap and the permittivities, and pydefect 0.10.1 for the correction"}, "notes": ["Charges from +1 to −1 were calculated, in a supercell of 48 atoms whose images lie 11.4 Å apart. There, at one mean-value k-point, away from Γ, VASP relaxed ten defect structures with PBEsol, and then, with r²SCAN+rVV10, the best at each charge that the defect held. A relaxation stops, often at its first step in the second functional, once it is predicted to gain under 4 meV more in the first or 8 meV in the second, and that gain is counted. One that runs out of steps may have up to 50 meV left. The size correction (after Kumagai and Oba) uses a static permittivity of 9 to 20 by axis.", "Only the nearest neighbours are listed, so longer bonds may be left out.", "A shallow level's depth isn't the hybrid's own, since the model takes its mass and permittivity from the study in r²SCAN."], "caution": "The crystal's structure or ground state is in some doubt; see the notes after the results.", "structure": {"cell": {"a": 6.806, "b": 7.849, "c": 8.288}, "sites": [["Sr", "2a", 0, 0, 0], ["Au", "4h", 0.5, 0.3105, 0], ["Sn", "2d", 0, 0.5, 0], ["Se", "8k", 0.2136, 0.3077, 0.1776]], "relaxed_in": "r²SCAN+rVV10", "starting_structure": "a calculated one, made by putting other elements into a structure from the Materials Project or the Crystallography Open Database and relaxing it with the learned potential PET-OMat"}, "values": {"host_band_gap_eV": 1.31, "stable_charges": [0, -1], "transition_levels": [{"charges": "0/-1", "above_valence_band_eV": 0.04, "below_conduction_band_eV": 1.27, "kind": "shallow acceptor"}]}, "ground_state": {"method": "r²SCAN+rVV10", "program": "our DFT code", "energy_above_hull_meV_per_atom": 54, "magnetic_order": "none"}, "notes_on_the_results": {"notes": ["VASP then ran HSE06 on four of the defect's structures and on the perfect cell, with the atoms held. Those are the states that were stable in r²SCAN or might become so, and the hybrid hasn't tested any other charge. The valence-band top is the perfect cell's highest level, moved by r²SCAN's step from its k-point to the true top, and the gap of 1.3 eV is HSE06's by our DFT code. These values leave out spin–orbit coupling, which narrows the ground state's gap by 0.03 eV.", "As the Fermi level rises through the gap, the defect's charge goes from 0 to −1. (0/−1) is shallow: no deeper state of its hole was found, and a hydrogen-like model with a calculated band mass of 0.58 free-electron masses binds it by roughly 0.04 eV. No positive state was found to be stable in the gap (though the crossing (+1/−1) lies only 0.06 eV inside the valence band).", "Counting from the valence-band top, the study from r²SCAN+rVV10's energies, in the same gap, has (0/−1) shallow, about 0.04 eV from the valence-band top by a hydrogen-like model.", "At a charge of −1, it has 4 Se at 2.41 Å, where Sn had 4 Se at 2.56 Å.", "The remaining notes are on the crystal's structure and ground state.", "At its size, the gap in r²SCAN+rVV10 is typically 20 to 40% too narrow, by our tests, and can be under half the real one."], "on_the_method": {"known_error": "Only two deep acceptors' levels were checked, which were 0.06 and 0.13 eV deeper than measured."}}, "run_times": {"this_property": ["Our DFT code, r²SCAN single point, 2 runs (8 atoms): 11 s (45 k-points) and 18 s (192 k-points) on 4 vCPUs (AMD EPYC).", "Our DFT code, r²SCAN single point with band energies, 2 runs (8 atoms, 108 k-points): 18 s (bands at 8 k-points) and 38 s (bands at 95 k-points) on 4 vCPUs (AMD EPYC).", "Our DFT code, HSE06 single point with band energies (8 atoms, 4×4×4 k-mesh, bands at 1 k-point): 74 s on 16 vCPUs (Intel Xeon).", "Our DFT code, r²SCAN single point with band energies (8 atoms, 108 k-points, bands at 4 k-points): 7 s on 4 vCPUs (AMD EPYC).", "Our DFT code, r²SCAN DFPT Γ-point phonons, permittivity and Born charges with their ground state (8 atoms, 108 k-points, further k-points of its own for the field's response): 93 s on 16 vCPUs (Intel Xeon).", "Our DFT code, r²SCAN DFPT Γ-point phonons with their ground state (8 atoms, 384 k-points): 3.1 min on 16 vCPUs (Intel Xeon).", "pydefect, finite-size charge corrections, 12 runs: 1 to 4 s each on 4 vCPUs (AMD EPYC), summing to 24 s.", "Its runs, timed or not, include those on the perfect crystal, and the semilocal search for the defect's structures."]}}